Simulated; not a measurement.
{"formula": "Y4RuIr2", "space_group": "R-3m", "property": "optical response and colour of a metal", "method": {"name": "r²SCAN", "program": "dft", "known_error": "In our tests on 21 metals, its reflectance near 633 nm missed the measured one by 4 percentage points in the median, but by 19 to 28 in copper, TiN and AuAl₂, and in an earlier test by 38 in VN."}, "notes": ["The spectrum is that of independent particles, without local fields or spin–orbit coupling. The free electrons' damping isn't calculated, but taken as 0.1 eV. The transitions between bands are smeared by 0.1 eV, and their lifetimes, which would smooth peaks and dips, are left out.", "A reflectance is a flat surface's at normal incidence, and the colour is that of its mirror reflection in daylight. They and ε are means over polarisations. The film is free-standing and has that mean ε, and the sunlight is AM1.5G. The sphere is far smaller than the wavelength, and a value for a range is a mean over photon energy.", "The lowest plasmon is taken as the first energy at which ε₁ rises through zero with an ε₂ under 2, or under 5 if that zero is sharp. The strongest peak of energy loss can lie far higher. Over 8 eV ε₁ often grazes zero, so the plasmon can be many eV wide, and another zero could have counted. Its energy hasn't been tested against measurement."], "structure": {"cell": {"a": 4.803, "c": 23.44}, "sites": [["Y", "6c", 0, 0, 0.125], ["Y", "6c", 0, 0, 0.3758], ["Ru", "3a", 0, 0, 0], ["Ir", "6c", 0, 0, 0.2504]], "relaxed_in": "r²SCAN", "starting_structure": "a calculated one from the Alexandria database"}, "values": {"unscreened_plasma_energy_of_free_electrons_eV": 3.44, "least_unscreened_plasma_energy_over_polarisations_eV": 3.13, "polarisation_of_plasmon_and_onset": "across c", "lowest_plasmon_eV": 12.0, "interband_onset_eV": null, "reflectance_percent": {"450 nm": 40, "550 nm": 45, "633 nm": 52, "650 nm": 54}, "permittivity_at_633_nm": {"ε1": -3.3, "ε2": 13}, "interband_ε2": {"0.5 eV": 59, "0.75 eV": 52, "1 eV": 40, "1.25 eV": 27, "1.5 eV": 22, "2 eV": 12, "3 eV": 10, "5 eV": 10}, "plasmonic_quality_−ε1/ε2_at_633_nm": 0.26, "colour_CIELAB": {"L*": 73, "a*": 1, "b*": 5, "C*": 5}, "sunlight_absorbed_by_an_opaque_piece_percent": 44, "daylight_through_a_10_nm_film_percent": 34, "width_of_hyperbolic_range_eV": 0.0, "absorption_of_a_small_sphere_in_water_um2_per_um3": {"400 to 700 nm": 20, "700 to 1350 nm": 5.9}, "mean_interband_ε2_from_800_to_2500_nm": 39}, "ground_state": {"method": "r²SCAN", "program": "dft", "energy_above_hull_meV_per_atom": 19, "magnetic_order": "none"}, "notes_on_the_results": {"notes": ["The free electrons' plasma energy is 3.44 eV (3.6 across c and 3.1 along c). The plasmon is given for light polarised across c, where the crystal conducts best. That polarisation's ε₁ first rises through zero at 0.78 eV, but with an ε₂ of 47 that is too damped to count as a plasmon. The lowest zero that is sharp, or has little loss, is the plasmon at 12.00 eV.", "Up to 8 eV, the mean ε₂ of the transitions between bands has a local peak of 13 at 4.4 eV. For light polarised across c, the ε₂ of the transitions between bands is already over 1 at 0.3 eV, the lowest energy that is looked at, so no onset is given. A clear window, in which it stays under 1 just above the plasmon, is looked for only where the plasmon lies under 5 eV.", "At 633 nm, depending on the polarisation, it reflects 51% across c and 55% along c, a contrast of 5 points by the unrounded values.", "The absorption of a small sphere of it in water has no strong, clear peak between 0.5 and 5 eV, but rises to 51 μm² per μm³ by 5 eV. The sphere's plasmon needs ε₁ near −3.5 and a small ε₂.", "From 2.46 eV to 2.64 eV, ε₁ is negative for one polarisation and positive for another, and that is the widest of several such stretches. But to count as hyperbolic it has to be larger in size than ε₂ in both, and no such range is 0.05 eV wide. Within that stretch it comes nearest at 2.56 eV, where ε is −0.65 + 12i across c and 0.57 + 10i along c."]}, "run_times": {"this_property": ["r²SCAN single point with independent-particle optics (7 atoms, 500 k-points, 129 bands, k·p interpolation between the k-points): 65 s on 4 vCPUs (AMD EPYC)."]}}